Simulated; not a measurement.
{"formula": "Cu7Zn4Ge", "space_group": "P-1", "property": "Bader charges", "method": {"name": "r²SCAN, with Bader's analysis of the density", "program": "our DFT code", "known_error": "In our tests on over 100 crystals, our DFT code's and VASP's mean charges of an element differed by 0.01 e in the median, and by about 0.3 e at most, in perchlorates, where our DFT code's match a calculation with all the electrons."}, "notes": ["Sites are numbered by element in the order of the structure's list, and are given only where an element's atoms differ by 0.05 e or more.", "A Bader charge is not an oxidation state: in a salt it's usually smaller, and in an alloy it also counts how the atoms share the space.", "Our own script averages the atoms' charges, and gives any maximum of the density on a bond between two like atoms of a non-metal or metalloid to those atoms.", "Electrons between the atoms, as in an electride, count as an atom's unless the density has a maximum there."], "structure": {"cell": {"a": 4.558, "b": 5.137, "c": 6.876, "alpha": 76.29, "beta": 72.76, "gamma": 88.92}, "sites": [["Cu", "1a", 0, 0, 0], ["Cu", "2i", 0.1647, 0.4173, 0.3349], ["Cu", "2i", 0.3315, 0.8306, 0.6709], ["Cu", "2i", 0.4981, 0.2488, 0.9984], ["Zn", "2i", 0.1729, 0.9216, 0.333], ["Zn", "2i", 0.3364, 0.329, 0.662], ["Ge", "1c", 0, 0.5, 0]], "relaxed_in": "r²SCAN", "starting_structure": "a calculated one from the Alexandria database"}, "values": {"mean_charges_e": {"Cu": -0.08, "Zn": 0.18, "Ge": -0.13}, "charges_of_unlike_sites_e": {"Cu1": -0.06, "Cu2": -0.12, "Cu3": -0.11, "Cu4": -0.04}, "mean_basin_volumes_Å3": {"Cu": 12.2, "Zn": 12.1, "Ge": 15.1}}, "ground_state": {"method": "r²SCAN", "program": "our DFT code", "energy_above_hull_meV_per_atom": 39, "magnetic_order": "none"}, "run_times": {"this_property": ["Our DFT code, r²SCAN single point with Bader charges (12 atoms, 630 k-points): 41 s on 16 vCPUs (AMD EPYC)."]}}